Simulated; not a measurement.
{"formula": "AgBiS2", "space_group": "R-3m", "property": "shifts of the vibrations at Γ with pressure", "method": {"name": "harmonic modes at Γ, from force constants by perturbation theory in r²SCAN, in cells with 2% less and more volume, with the shape and atoms relaxed", "program": "The DFT code, with our own scripts for the modes and their slopes", "known_error": "In our tests on 14 insulators without moments, half of 62 measured slopes, all under 10 cm⁻¹ per GPa, were met within 0.4, and nine in ten within 1.1."}, "notes": ["A Grüneisen parameter is −d ln ν/d ln V, and a slope is that times the frequency over the bulk modulus, both at zero pressure and 0 K.", "In our tests, two codes' Grüneisen parameters differed by up to 0.15 for lines above 170 cm⁻¹, and mostly by up to 0.4 for those from 90 to 150, and none under 90 was compared. For a line near 90 cm⁻¹ that pressure softens fast, they were −5.9 and −4.4.", "Polar modes are taken at their transverse frequencies.", "Wavevectors q are in the reciprocal axes of the conventional cell.", "The vibrations are calculated without spin–orbit coupling, which can shift them with such heavy atoms.", "The remaining notes are on the crystal's structure and ground state.", "A measured crystal that otherwise matches it is reported with a distortion to a lower symmetry, which the calculated one lacks.", "A real form can lie above another if it is made at high pressure or temperature. DFT can also misrank two forms, as r²SCAN puts rutile above anatase, and hcp Co above bcc.", "r²SCAN puts Cu's and Ag's filled d levels too high, so such a compound's gap is typically 0.6 to 1.1 eV too narrow, and can close.", "With spin–orbit coupling a gap in r²SCAN is usually too narrow, so it needn't be nearer the real one than the gap without."], "caution": "Some of these results are doubtful; see the notes after them.", "values": {"highest_mode_slope_cm-1_per_GPa": 4.6, "highest_mode_gruneisen_parameter": 1.21, "least_gruneisen_parameter_of_modes_from_50_cm-1": 1.13, "modes": [{"frequency_cm-1": 61, "symmetry": "Eu", "allowed_in": "infrared", "gruneisen_parameter": 3.3, "slope_cm-1_per_GPa": 3.0, "kinetic_energy_and_motion": "Ag 62%, Bi 37%"}, {"frequency_cm-1": 70, "symmetry": "A2u", "allowed_in": "infrared", "gruneisen_parameter": 4.8, "slope_cm-1_per_GPa": 5.1, "kinetic_energy_and_motion": "Ag 70%, S 16%"}, {"frequency_cm-1": 84, "symmetry": "Eu", "allowed_in": "infrared", "gruneisen_parameter": 9.2, "slope_cm-1_per_GPa": 11.6, "kinetic_energy_and_motion": "S 83%; stretches Ag–S and Bi–S"}, {"frequency_cm-1": 186, "symmetry": "A2u", "allowed_in": "infrared", "gruneisen_parameter": 1.13, "slope_cm-1_per_GPa": 3.2, "kinetic_energy_and_motion": "S 67%, Bi 31%; stretches Bi–S"}, {"frequency_cm-1": 197, "symmetry": "Eg", "allowed_in": "Raman", "gruneisen_parameter": 1.55, "slope_cm-1_per_GPa": 4.6, "kinetic_energy_and_motion": "S 100%; stretches Bi–S and Ag–S"}, {"frequency_cm-1": 253, "symmetry": "A1g", "allowed_in": "Raman", "gruneisen_parameter": 1.21, "slope_cm-1_per_GPa": 4.6, "kinetic_energy_and_motion": "S 100%; stretches Bi–S and Ag–S"}], "bulk_modulus_GPa": 67, "percent_change_of_axes_for_1_percent_of_volume": {"a": 0.25, "c": 0.5}}, "structure": {"cell": {"a": 4.027, "c": 19.014}, "sites": [["Ag", "3a", 0, 0, 0], ["Bi", "3b", 0, 0, 0.5], ["S", "6c", 0, 0, 0.2524]], "relaxed_in": "r²SCAN", "starting_structure": "a measured one from the Crystallography Open Database"}, "ground_state": {"method": "r²SCAN", "program": "dft", "energy_above_hull_meV_per_atom": 10, "magnetic_order": "none"}, "notes_on_the_results": {"notes": ["Its harmonic spectrum, by frozen waves, has a mode of 47i cm⁻¹ at q = (0, 0, 3/2), so the crystal may distort at 0 K, and all of this is for the undistorted structure.", "The remaining notes are on the crystal's structure and ground state.", "The crystal's relaxation began in space group P-3m1 with 12 atoms in the primitive cell, and ended within 0.03 Å of the higher symmetry of space group R-3m.", "The crystal lies 10 meV per atom above another structure of this formula, one from our own calculations in space group P3_121."]}, "run_times": {"this_property": ["r²SCAN relaxation in a fixed cell, 5 runs (4 atoms, 500 k-points): from 6 s (1 step) to 11 s (3 steps) on 4 vCPUs (AMD EPYC), summing to 43 s.", "r²SCAN DFPT Γ-point phonons with their ground state, 3 runs (4 atoms, 196 k-points): 31 to 32 s each on 4 vCPUs (Intel Xeon), summing to 94 s.", "Together these used 9.1 vCPU-minutes."]}}